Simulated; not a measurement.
{"formula": "Ti12CuGa3", "space_group": "P4/mmm", "property": "electric field gradients and quadrupole couplings", "method": {"name": "r²SCAN", "program": "dft", "known_error": "In our tests on 74 crystals, none a known magnet or with a U, 83 quadrupole couplings lay typically 10% from the measured ones, but small ones can be far off, and in four salts with nearly degenerate d orbitals Fe's Mössbauer splittings were mostly 1.6 to 3 times too large."}, "notes": ["The gradients are for atoms at rest. Vzz is the tensor's principal value of largest size. A coupling is the size of eQVzz/h, for the isotope's tabulated quadrupole moment Q (Stone, IAEA, INDC(NDS)-0833, 2021). A site's number counts its element's sites in the structure's order.", "The remaining notes are on the crystal's structure and ground state.", "r²SCAN can give a metal moments that are too large, or that the real one lacks, and can choose the wrong order."], "caution": "Some of these results are doubtful; see the notes after them.", "structure": {"cell": {"a": 3.998, "c": 16.044}, "sites": [["Ti", "1a", 0, 0, 0], ["Ti", "1b", 0, 0, 0.5], ["Ti", "2g", 0, 0, 0.2473], ["Ti", "4i", 0, 0.5, 0.1231], ["Ti", "4i", 0, 0.5, 0.3744], ["Cu", "1c", 0.5, 0.5, 0], ["Ga", "1d", 0.5, 0.5, 0.5], ["Ga", "2h", 0.5, 0.5, 0.2471]], "relaxed_in": "r²SCAN", "starting_structure": "a calculated one from the Alexandria database"}, "values": {"sites": {"Ti1": {"Vzz_1e21_V_per_m2": -0.59, "asymmetry": 0.24, "isotope": "49Ti", "quadrupole_coupling_size_MHz": 3.51, "highest_NQR_line_MHz": 0.747}, "Ti2": {"Vzz_1e21_V_per_m2": -2.86, "asymmetry": 0.22, "isotope": "49Ti", "quadrupole_coupling_size_MHz": 17.1, "highest_NQR_line_MHz": 3.64}, "Ti3": {"Vzz_1e21_V_per_m2": -2.91, "asymmetry": 0.17, "isotope": "49Ti", "quadrupole_coupling_size_MHz": 17.4, "highest_NQR_line_MHz": 3.71}, "Ti4": {"Vzz_1e21_V_per_m2": -1.26, "asymmetry": 0.26, "isotope": "49Ti", "quadrupole_coupling_size_MHz": 7.55, "highest_NQR_line_MHz": 1.61}, "Ti5": {"Vzz_1e21_V_per_m2": -2.76, "asymmetry": 0.16, "isotope": "49Ti", "quadrupole_coupling_size_MHz": 16.5, "highest_NQR_line_MHz": 3.52}, "Cu": {"Vzz_1e21_V_per_m2": 0.26, "asymmetry": 0.23, "Vzz_axis": "at right angles to c", "isotope": "63Cu", "quadrupole_coupling_size_MHz": 1.36, "highest_NQR_line_MHz": 0.684}, "Ga1": {"Vzz_1e21_V_per_m2": -0.38, "asymmetry": 0.46, "isotope": "69Ga", "quadrupole_coupling_size_MHz": 1.58, "highest_NQR_line_MHz": 0.816}, "Ga2": {"Vzz_1e21_V_per_m2": -0.36, "asymmetry": 0.37, "isotope": "69Ga", "quadrupole_coupling_size_MHz": 1.49, "highest_NQR_line_MHz": 0.761}}}, "ground_state": {"method": "r²SCAN", "program": "dft", "energy_above_hull_meV_per_atom": 30, "magnetic_order": "antiferromagnetic"}, "notes_on_the_results": {"notes": ["At Cu, a coarser mesh of k-points changes the gradient by 21%.", "By Löwdin's projections, Cu's d orbitals hold 9.63 electrons, and dxy + dx²−y² − (dxz + dyz)/2 − dz² is 0.00, with z along the axis of Vzz. These counts move charge from anions to cations, so they compare only between sites with like neighbours, and to about 0.03 electron. A positive imbalance makes Vzz more positive, but uneven p orbitals, which aren't counted, often outweigh it.", "At Ti1, Ti2, Ti3, Ti4, Ti5, Ga1 and Ga2, a coarser mesh of k-points may change the gradient by up to a quarter, or by 0.04 × 10²¹ V/m² where it is small.", "The gradients are those of the magnetic state, whose order, uneven filling of the orbitals or slight distortion can give a site a gradient or an asymmetry that the structure's symmetry forbids. Where it makes a site's atoms differ, the largest is given. Vzz runs from −1.26 to −1.03 at Ti4 and from −2.76 to −2.65 at Ti5. An NQR line leaves out the hyperfine field of that order, which would split it.", "The remaining notes are on the crystal's structure and ground state.", "In its magnetic order, a distortion strains the crystal by up to 0.3%, which is averaged out in the structure that is given."]}, "run_times": {"this_property": ["r²SCAN single point with electric field gradients, 2 runs (32 atoms, spin-polarised): 2.1 min (96 k-points) and 3.7 min (200 k-points) on 16 vCPUs (AMD EPYC).", "r²SCAN single point (32 atoms, 396 k-points, spin-polarised): 5.5 min on 16 vCPUs (AMD EPYC).", "Together these used 3.0 vCPU-hours."]}}